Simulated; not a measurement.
{"formula": "SnS", "space_group": "P2_12_12_1", "property": "band gap", "method": {"name": "HSE06, without phonons or spin–orbit coupling, but for the values that name the coupling", "program": "dft", "known_error": "In our tests on 150 semiconductors to which it gave 1 to 4 eV, HSE06 missed the measured gap by 0.3 eV on average, and was up to about 1 eV too narrow in ionic ones."}, "notes": ["HSE06's band edges were sought on its k-mesh, at points where the ground state's bands lie at or near their edges, and where its own levels pointed to a narrower gap. So a place that symmetry doesn't fix is usually taken from those bands, and is only rough.", "The change that spin–orbit coupling makes to the gap is from HSE06 made self-consistent with it.", "In our tests on 16 gaps under 4 eV, HSE06 with the coupling was 0.2 eV narrower than measured on average, and it can be 1 eV narrower in an ionic crystal.", "Coordinates of k are in the reciprocal axes of the conventional cell."], "values": {"band_gap_eV": 1.77, "gap_type": "indirect", "valence_top_at": "near k = (0.35, 0, 0)", "conduction_bottom_at": "near k = (0.41, 0.3, 0)", "least_direct_gap_eV": 1.87, "least_direct_gap_at": "near k = (0.4, 0.28, 0)", "band_gap_with_spin_orbit_eV": 1.71, "least_direct_gap_with_spin_orbit_eV": 1.8}, "measured": ["Measured on SnS (orthorhombic (GeS-type, Pnma)): band gap 1.16 eV (single crystal, 20 K, x-polarised optical absorption).", "Measured on SnS (Pnma): band gap 1.01 eV (powder, diffuse reflectance spectroscopy).", "Measured on SnS (Pnma): band gap 1.08 eV (300 K, optical absorption).", "Measured on SnS (orthorhombic, Pnma): smallest direct gap 1.3 eV (approximate).", "Measured on SnS (orthorhombic, Pnma): smallest direct gap 1.3 eV (bulk)."], "structure": {"cell": {"a": 5.95, "b": 6.033, "c": 11.292}, "sites": [["Sn", "4a", 0.2139, 0.0031, 0.0282], ["Sn", "4a", 0.2376, 0.4336, 0.7246], ["S", "4a", 0.146, 0.405, 0.9539], ["S", "4a", 0.163, 0.1452, 0.2512]], "relaxed_in": "r²SCAN+rVV10", "starting_structure": "a calculated one from the Alexandria database"}, "ground_state": {"method": "r²SCAN+rVV10", "program": "dft", "energy_above_hull_meV_per_atom": 24, "band_gap_eV": 1.49, "band_gap_with_spin_orbit_eV": 1.43, "magnetic_order": "none"}, "notes_on_the_results": {"notes": ["The remaining notes are on the crystal's structure and ground state.", "The crystal lies 24 meV per atom above another structure of this formula, a measured one (COD 8104281) in space group Pnma."]}, "run_times": {"this_property": ["HSE06 single point with band energies (16 atoms, 75 k-points, bands at 11 k-points): 40 s on 32 vCPUs (AMD EPYC).", "HSE06 single point with band energies (16 atoms, 8 k-points, bands at 3 k-points): 22 s on 16 vCPUs (AMD EPYC).", "HSE06+SOC single point with band energies (16 atoms, 8 k-points, bands at 3 k-points): 1.9 min on 32 vCPUs (AMD EPYC).", "Together these used 87 vCPU-minutes."]}}